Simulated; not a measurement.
{"formula": "Na3PS4", "space_group": "P-42_1c", "property": "the electronic and static permittivities, Born charges and optical vibrations at Γ", "method": {"name": "the dielectric response, starting from the crystal as relaxed in BLYP", "program": "our DFT code", "run_in": "BLYP", "as_run": ["Our DFT code calculated the response to a field and the vibrations at Γ by perturbation theory in BLYP, for the relaxed crystal."], "by_quantity": ["birefringence: BLYP, of the electrons alone, at long wavelengths; in size", "refractive index: BLYP, of the electrons alone, at long wavelengths"], "in_general": "Perturbation theory gives the electronic permittivity and, except in most magnets, the Born charges. Where it can't take the ground state's functional, another stands in. Harmonic vibrations give the ions' part. Against measurements, r²SCAN's electronic permittivity was typically 5% off (HSE06's 2%), at worst 31% high or 66% low, and the top frequency 3%. Across 120 crystals, r²SCAN's static permittivity was typically 4% off below 20, and 21% above. Our DFT code gives the electrons' response and force constants. A repeat uses VASP. Our own scripts take slopes where runs give only forces or Berry phases, impose symmetry and sum rules, find the modes, and apply Gonze and Lee's formulas."}, "notes": ["Our DFT code calculated the response to a field and the vibrations at Γ by perturbation theory in BLYP, for the relaxed crystal."], "caution": "Some of these results are doubtful; see the notes after them.", "structure": {"cell": {"a": 7.157, "c": 7.308}, "sites": [["Na", "2a", 0, 0, 0], ["Na", "4d", 0, 0.5, 0.1033], ["P", "2b", 0, 0, 0.5], ["S", "8e", 0.1493, 0.1877, 0.3365]], "relaxed_in": "BLYP", "starting_structure": "a measured one from the Crystallography Open Database"}, "values": {"electronic_permittivity": 3.89, "static_permittivity": 14.2, "refractive_index": 1.971, "birefringence": 0.01, "lowest_optical_vibration_at_Γ_in_cm⁻¹": 18, "highest_vibration_at_Γ_without_the_longitudinal_shift_in_cm⁻¹": 512, "highest_vibration_at_Γ_with_the_longitudinal_shift_in_cm⁻¹": 514}, "notes_on_the_results": {"notes": ["Electronic permittivity ε∞, with the ions held: 3.90 in the plane of a and b and 3.86 along c, with a mean of 3.89. Well below the gap and above the vibrations, the mean gives a refractive index of 1.971, and the birefringence is 0.010, with the lower index for a field along c.", "Born charges in e, as means over directions: Na1 +1.26 (principal values +1.12, +1.12 and +1.55), Na2 +1.20 (principal values +1.05, +1.11 and +1.45), P +2.64, S −1.58 (principal values −2.23, −1.26 and −1.24).", "Static permittivity, with the ions free and the cell held: 14.2 in the plane of a and b and 14.4 along c, with a mean of 14.2. Of the 10.4 that the ions add to the mean, 2.80 comes from the vibration at 53 cm⁻¹ (kinetic energy 76% Na and 21% S), 2.46 from that at 77 cm⁻¹ (72% S and 23% Na) and 2.42 from that at 59 cm⁻¹ (82% Na and 15% S). The lowest vibration that adds 0.1 or more is at 18 cm⁻¹ (63% Na and 35% S), and adds 0.10. The polar vibrations' mean frequency, weighted by what each adds and taken over inverse squares, is 64 cm⁻¹.", "Optical vibrations at Γ, without the longitudinal shift, run from 18 to 512 cm⁻¹, and number 45. The lowest one's kinetic energy is 63% Na and 35% S, and the highest one's 66% P and 32% S. With the field that a long polar wave brings, the highest frequency in any direction is 514 cm⁻¹.", "The lowest frequency is too near zero to tell whether the crystal would distort, since for such a vibration a real one under 20 cm⁻¹ can't be told from an imaginary one."], "on_the_method": {"caveats": ["The lowest frequency is too near zero to tell whether the crystal would distort, since for such a vibration a real one under 20 cm⁻¹ can't be told from an imaginary one."]}}, "run_times": {"this_calculation": ["Our DFT code, BLYP DFPT Γ-point phonons, permittivity and Born charges with their ground state (16 atoms, 48 k-points, further k-points of its own for the field's response): 96 s on 16 vCPUs (Intel Xeon)."]}}